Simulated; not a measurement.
{"formula": "C8H14N6S2Zn", "space_group": "P-1", "property": "Bader charges", "method": {"name": "r²SCAN+rVV10, with Bader's analysis of the density", "program": "our DFT code", "known_error": "In our tests on over 100 crystals, our DFT code's and VASP's mean charges of an element differed by 0.01 e in the median, and by about 0.3 e at most, in perchlorates, where our DFT code's match a calculation with all the electrons."}, "notes": ["Sites are numbered by element in the order of the structure's list, and are given only where an element's atoms differ by 0.05 e or more.", "A Bader charge is not an oxidation state: in a salt it's usually smaller, and in an alloy it also counts how the atoms share the space.", "Our own script averages the atoms' charges, and gives any maximum of the density on a bond between two like atoms of a non-metal or metalloid to those atoms."], "caution": "The crystal's structure or ground state is in some doubt; see the notes after the results.", "structure": {"cell": {"a": 7.24, "b": 9.646, "c": 9.896, "alpha": 98.47, "beta": 106.35, "gamma": 105.65}, "sites": [["Zn", "2i", 0.0555, 0.3654, 0.0632], ["C", "2i", 0.0639, 0.8847, 0.1793], ["C", "2i", 0.1267, 0.1099, 0.9207], ["C", "2i", 0.1688, 0.9838, 0.3278], ["C", "2i", 0.2238, -0.0025, 0.8873], ["C", "2i", 0.2681, 0.7247, 0.6312], ["C", "2i", 0.3105, 0.2472, 0.6481], ["C", "2i", 0.3805, 0.6829, 0.1403], ["C", "2i", 0.4024, 0.3124, 0.2712], ["N", "2i", 0.1384, 0.7881, 0.1283], ["N", "2i", 0.2005, 0.2094, 0.0432], ["N", "2i", 0.3202, 0.7819, 0.2071], ["N", "2i", 0.3713, 0.2188, 0.1477], ["N", "2i", 0.424, 0.6611, 0.6196], ["N", "2i", 0.4377, 0.3287, 0.7944], ["H", "2i", 0.1113, 0.8932, 0.8176], ["H", "2i", 0.0983, 0.067, 0.3492], ["H", "2i", 0.1364, 0.6731, 0.5324], ["H", "2i", 0.1836, 0.2893, 0.6155], ["H", "2i", 0.1684, 0.9172, 0.4084], ["H", "2i", 0.2236, 0.7041, 0.7248], ["H", "2i", 0.2515, 0.1284, 0.6408], ["H", "2i", 0.3083, 0.9772, 0.9882], ["H", "2i", 0.3343, 0.0374, 0.8339], ["H", "2i", 0.3286, 0.039, 0.343], ["H", "2i", 0.3213, 0.8448, 0.6431], ["H", "2i", 0.3963, 0.2622, 0.5736], ["H", "2i", 0.3966, 0.5877, 0.5256], ["H", "2i", 0.3971, 0.4072, 0.8475], ["S", "2i", 0.2398, 0.5567, 0.9684], ["S", "2i", 0.2315, 0.3992, 0.3083]], "relaxed_in": "r²SCAN+rVV10", "starting_structure": "a measured one from the Crystallography Open Database"}, "values": {"mean_charges_e": {"Zn": 1.07, "C": 0.51, "N": -0.97, "H": 0.1, "S": -0.38}, "charges_of_unlike_sites_e": {"C1": 0.63, "C2": 0.64, "C3": -0.01, "C4": -0.03, "C5": 0.36, "C6": 0.37, "C7": 1.11, "C8": 1.03, "N1": -0.88, "N2": -0.88, "N3": -0.77, "N4": -0.73, "N5": -1.3, "N6": -1.29, "H1": 0.04, "H2": 0.03, "H3": 0.03, "H4": 0.03, "H5": 0.03, "H6": 0.06, "H7": 0.03, "H8": 0.07, "H9": 0.05, "H10": 0.07, "H11": 0.03, "H12": 0.06, "H13": 0.46, "H14": 0.46}, "mean_basin_volumes_Å3": {"Zn": 11.4, "C": 8.3, "N": 13.3, "H": 6.2, "S": 27.8}}, "ground_state": {"method": "r²SCAN+rVV10", "program": "our DFT code", "energy_above_hull_meV_per_atom": 213, "magnetic_order": "none"}, "notes_on_the_results": {"notes": ["The basins leave out 3% of the cell, where the density is under 0.001 electrons per bohr³.", "The remaining notes are on the crystal's structure and ground state.", "Its volume ends 5% smaller than in the measured structure from which it began. The calculation leaves out thermal and zero-point expansion.", "In our tests on crystals of molecules, so narrow a gap in r²SCAN+rVV10 was typically 25 to 40% narrower than HSE06's, which may itself be too narrow."]}, "run_times": {"this_property": ["Our DFT code, r²SCAN+rVV10 single point with Bader charges (62 atoms, 72 k-points): 32 s on 16 vCPUs (AMD EPYC)."]}}